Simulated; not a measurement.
{"subject": "Diffusion of one Al adatom on Mo(110), with half a layer of O in threefold hollows (2×1)", "series": ["Adatoms on Mo(110), with half a layer of O in threefold hollows (2×1), in which the adatom changes"], "substrate": "The cell has Mo₆₄O₈ and one adatom, in 10.89 × 10.89 Å at 109°, and is 23.3 Å high. The slab was cut from the bulk crystal, with 4 atomic layers. The lowest 2 are held at the bulk's places. Its lattice constants are r²SCAN+rVV10's. The pattern of O is borrowed from W(110). The clean slab was relaxed in each semilocal method, also from one random shake, which found nothing lower by over 0.02 eV.", "method": {"r²SCAN+rVV10": "Plane-wave PAW in the DFT code, with a cutoff of 570 eV (the middle of a smooth one), 3 × 3 k-points centred on Γ, Gaussian smearing of 0.15 eV extrapolated to zero, and a dipole correction. Spin is collinear, with a free moment. Each site and saddle is converged to 0.03 eV/Å on DFT's own forces, and each saddle's DFT curvature along its path is negative or nearly zero, unless a doubt says otherwise. Forces had an SCF tolerance of 1e-6 eV an atom, which is looser than the default. Each energy had the default, and the program's search for lower electronic states.", "rev-vdW-DF2": "Converged in the same way in the same cell, with a cutoff of 510 eV. Its points began at r²SCAN+rVV10's, and it had no search of its own for other sites or paths.", "RPBE": "Converged in the same way in the same cell, with a cutoff of 510 eV. Its points began at r²SCAN+rVV10's, and it had no search of its own for other sites or paths.", "search": "The learned potential PET-MAD-S v1.6.0, corrected to this case's 36 r²SCAN+rVV10 points, proposed the structures. From 18 unlike places it found 2 sites and traced 6 paths between sites. Exchange with the surface's atoms isn't covered. Every energy here is DFT's, but which sites a saddle joins, and the stability of each point in other directions, rest on that corrected potential.", "left_out": "The energies have no zero-point or thermal part, and no spin–orbit coupling. The cell is neutral, and the surface has no defects but those named."}, "known_errors": ["Against 87 measured barriers on flat faces, mostly of metals, r²SCAN+rVV10's median error is 26% (0.08 eV), more often too high than too low, which misses our mark of 20%. Between cases that share an adatom or a substrate and differ by over 0.1 eV, it has the right order in 169 of 186 pairs, with a mean error of 47% of the mean difference. The measurements have errors too, and those of different laboratories sometimes differ severalfold. Only 9 of them aren't on metals (Ge(001), Si(001), TiO2(110), graphene), and there the median error is 31% (0.09 eV), or 26% in PBEsol.", "Against 26 measured adsorption energies of metal atoms, nearly all on metals, r²SCAN+rVV10's median error is 26% (0.53 eV; always guessing the measured median gives 15%), and it binds too strongly in 21. That misses our mark of 10%.", "A harder search from other starts, begun on another potential, was made for 19 random cases of this sort (4 slower ones, on the less symmetric faces above all, had not ended, and may do worse). It changed 1 of 18 barriers by over 0.03 eV (+0.12 eV), and 3 more had a value in only one of the searches. Rearranged structures are only met by chance, and it met one over 0.1 eV below the usual search's lowest in 4 of those cases. In one its lowest site was 0.1 eV (3%) lower.", "Thicker or wider slabs of this sort weren't tried with an adatom."], "meanings": "An adsorption energy is from the clean slab and the free atom, and is negative where the atom binds. A barrier for hopping is the highest saddle on the lowest route that was found from the adatom's lowest site to a copy of it, less that site's energy. A structure counts as rearranged, and not as a site, if an atom of the slab has left its place, or if the adatom lies over 2 Å below where it would touch the slab from above (by covalent radii).", "energies_eV": {"barrier for hopping, in the easiest direction": {"r²SCAN+rVV10": 0.446, "rev-vdW-DF2": 0.303, "RPBE": 0.28}, "barrier for hopping, in any other direction": {"r²SCAN+rVV10": 0.798, "rev-vdW-DF2": 0.588, "RPBE": 0.548}, "adsorption energy": {"r²SCAN+rVV10": -3.56, "rev-vdW-DF2": -3.328, "RPBE": -2.78}}, "agreement_between_methods": ["The barrier for hopping spans 0.166 eV among these 3 methods, or 48% of their mean size.", "The adsorption energy spans 0.780 eV among these 3 methods, or 24% of their mean size.", "They agree on the sign of each energy that more than one of them gives."], "rates_per_second": {"about": "At 25, 100, 250 and 400 °C, for crossing one copy of that saddle from the site that its barrier counts from, by transition-state theory with no tunnelling or recrossing. Every method takes r²SCAN+rVV10's prefactors, which treat the adatom alone, on a held slab, as a quantum harmonic oscillator. The prefactors haven't been checked against measurements, and an error of 0.1 eV in a barrier changes a rate 49-fold at 25 °C and 5.6-fold at 400 °C.", "hopping, in the easiest direction": {"prefactor": "1.7e13, 1.7e13, 1.6e13, 1.6e13 (from vibrations of 5.6, 9.6 and 10.2 THz at the site, and 3.3 and 10.7 THz across the saddle)", "r²SCAN+rVV10": "5.0e5, 1.6e7, 8.1e8, 7.2e9", "rev-vdW-DF2": "1.3e8, 1.3e9, 1.9e10, 8.5e10", "RPBE": "3.2e8, 2.7e9, 3.2e10, 1.3e11", "fastest_over_slowest": "6.4e2, 1.7e2, 40, 17"}, "hopping, in any other direction": {"prefactor": "3.0e13, 2.8e13, 2.7e13, 2.6e13 (from vibrations of 5.6, 9.6 and 10.2 THz at the site, and 3.9 and 5.7 THz across the saddle)", "r²SCAN+rVV10": "9.8e-1, 4.7e2, 5.5e5, 2.7e7", "rev-vdW-DF2": "3.5e3, 3.2e5, 5.8e7, 1.0e9", "RPBE": "1.6e4, 1.1e6, 1.4e8, 2.0e9", "fastest_over_slowest": "1.7e4, 2.4e3, 2.6e2, 74"}}, "routes_in_r²SCAN+rVV10": {"barrier for hopping, in the easiest direction": "On the corrected potential the route has 1 move, of 2.7 Å, and advances by (0.9, -2.6) Å.", "barrier for hopping, in any other direction": "On the corrected potential the route has 2 moves, of 3.0 and 2.5 Å, and advances by (5.5, 0.0) Å."}, "sites_and_saddles_in_r²SCAN+rVV10": {"lowest site": {"nearest_neighbours_A": "1 O at 1.83, 1 O at 1.84, 1 Mo at 2.73, 1 Mo at 2.88, 1 Mo at 2.93", "height_over_the_clean_slab's_outermost_atom_A": 1.1, "most_displaced_atom_of_the_slab": "O, by 0.27 Å", "adatom's_Bader_charge_e": 1.32, "adatom's_Hirshfeld_moment_muB": 0.49, "cell's_moment_muB": 0.69, "change_in_the_work_function_eV": -0.33, "atoms_around_the_adatom_A": "Al 0.00 0.00 0.00; O 1.31 -0.92 -0.90; O 0.42 1.56 -0.89; Mo -1.18 0.83 -2.32; Mo -0.25 -1.75 -2.27; Mo 1.74 0.71 -2.25; Mo 2.64 -1.87 -2.18; Mo 0.79 3.23 -2.21; Mo -2.83 -1.89 -2.22"}, "saddle of the hop in the easiest direction": {"energy_over_the_lowest_site_eV": 0.446, "nearest_neighbours_A": "1 O at 1.81, 1 Mo at 2.79", "height_over_the_clean_slab's_outermost_atom_A": 1.5, "most_displaced_atom_of_the_slab": "O, by 0.24 Å", "adatom's_Bader_charge_e": 0.88, "adatom's_Hirshfeld_moment_muB": 0.0, "change_in_the_work_function_eV": -0.28, "adatom's_rough_share_of_the_motion_along_the_path": 1.0, "atoms_around_the_adatom_A": "Al 0.00 0.00 0.00; O 1.14 0.54 -1.29; Mo -0.43 -0.24 -2.74; O 1.94 -2.02 -1.47; O 0.12 3.12 -1.48; Mo 2.47 -0.38 -2.59; Mo 1.54 2.16 -2.63; Mo -1.29 2.27 -2.67; Mo 0.53 -2.84 -2.66; Mo -2.98 -0.39 -2.61"}, "saddle of the hop in another direction": {"energy_over_the_lowest_site_eV": 0.798, "nearest_neighbours_A": "1 O at 2.47, 1 Mo at 2.70, 1 Mo at 2.74, 1 O at 2.88, 1 Mo at 3.07", "height_over_the_clean_slab's_outermost_atom_A": 1.1, "most_displaced_atom_of_the_slab": "O, by 0.09 Å", "adatom's_Bader_charge_e": 0.67, "adatom's_Hirshfeld_moment_muB": 0.0, "change_in_the_work_function_eV": -0.23, "adatom's_rough_share_of_the_motion_along_the_path": 0.9, "atoms_around_the_adatom_A": "Al 0.00 0.00 0.00; O 2.23 -0.30 -1.01; Mo 0.82 -1.16 -2.30; Mo -0.10 1.48 -2.30; O 1.40 2.28 -1.07; Mo -1.76 -1.25 -2.19; O -3.20 -0.31 -1.08; Mo -2.67 1.32 -2.19; Mo 2.74 1.31 -2.22; O -2.32 -2.89 -1.10"}, "other site 1": {"energy_over_the_lowest_site_eV": 0.08, "nearest_neighbours_A": "1 O at 1.85, 1 Mo at 2.72, 2 Mo at 2.76", "height_over_the_clean_slab's_outermost_atom_A": 1.04, "most_displaced_atom_of_the_slab": "O, by 0.30 Å", "adatom's_Bader_charge_e": 0.93, "adatom's_Hirshfeld_moment_muB": 0.0, "change_in_the_work_function_eV": -0.27, "atoms_around_the_adatom_A": "Al 0.00 0.00 0.00; O -1.56 -0.56 -0.82; Mo -0.35 -1.55 -2.21; Mo 1.34 1.13 -2.14; Mo -1.27 1.08 -2.20; Mo 2.24 -1.36 -2.16; O -0.87 -3.17 -1.05; O -2.66 2.02 -1.04; O 2.81 2.02 -1.03; O 3.73 -0.56 -1.03; Mo -3.16 -1.31 -2.21"}}, "clean_surface": {"work_function_eV": {"r²SCAN+rVV10": 5.16, "rev-vdW-DF2": 5.37, "RPBE": 5.03}, "top_layer's_d_band_centre_from_the_Fermi_level_eV": {"r²SCAN+rVV10": {"Mo": -0.33}}}, "free_atom": {"moment_muB": {"r²SCAN+rVV10": 1.0, "rev-vdW-DF2": 1.0, "RPBE": 1.0}}, "run_times": ["r²SCAN+rVV10 relaxation of a clean slab (72 atoms): 1,120 s on 16 vCPUs (AMD EPYC).", "search for sites and paths on the learned potential PET-MAD-S v1.6.0 (73 atoms): 150 s on 8 vCPUs (Intel Xeon).", "r²SCAN+rVV10 single points that steer the search in the DFT code, 5 runs (73 atoms): 19 to 28 s each on one H100.", "search for sites and paths on the learned potential PET-MAD-S v1.6.0, corrected to the DFT points so far, 5 runs (73 atoms): 150 to 393 s each on 8 vCPUs (Intel Xeon).", "r²SCAN+rVV10 points that settle a minimum, and its search for lower states, in the DFT code, 3 runs (73 atoms): 64 to 112 s each on one H100.", "r²SCAN+rVV10 points that settle a saddle, and its search for lower states, in the DFT code, 2 runs (73 atoms): 54 to 58 s each on one H100.", "r²SCAN+rVV10 single point of a clean slab, with the search for lower states, in the DFT code (72 atoms): 972 s on 16 vCPUs (AMD EPYC).", "r²SCAN+rVV10 states of a free atom in the DFT code (1 atoms): 332 s on 8 vCPUs (AMD EPYC).", "r²SCAN+rVV10 single points for the adatom's vibrations in the DFT code, 3 runs (73 atoms): 28 to 47 s each on one H100.", "rev-vdW-DF2 relaxation of a clean slab, 2 runs (72 atoms): 62 to 429 s each on 16 vCPUs (AMD EPYC, Intel Xeon).", "rev-vdW-DF2 single point of a clean slab, with the search for lower states, in the DFT code (72 atoms): 368 s on 16 vCPUs (Intel Xeon).", "rev-vdW-DF2 states of a free atom in the DFT code (1 atoms): 164 s on 8 vCPUs (AMD EPYC).", "rev-vdW-DF2 points that settle a minimum, and its search for lower states, in the DFT code, 2 runs (73 atoms): 42 to 50 s each on one H100.", "rev-vdW-DF2 points that settle a saddle, and its search for lower states, in the DFT code, 2 runs (73 atoms): 46 to 52 s each on one H100.", "RPBE relaxation of a clean slab, 2 runs (72 atoms): 64 to 455 s each on 16 vCPUs (AMD EPYC, Intel Xeon).", "RPBE single point of a clean slab, with the search for lower states, in the DFT code (72 atoms): 380 s on 16 vCPUs (Intel Xeon).", "RPBE states of a free atom in the DFT code (1 atoms): 42 s on 8 vCPUs (AMD EPYC).", "RPBE points that settle a minimum, and its search for lower states, in the DFT code, 2 runs (73 atoms): 38 to 67 s each on one H100.", "RPBE points that settle a saddle, and its search for lower states, in the DFT code, 2 runs (73 atoms): 43 to 49 s each on one H100."]}